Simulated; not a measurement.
{"formula": "Sr2Ni3PdSn4", "space_group": "P-4m2", "property": "optical response and colour of a metal", "method": {"name": "r²SCAN", "program": "dft", "known_error": "In our tests on 21 metals, its reflectance near 633 nm missed the measured one by 4 percentage points in the median, but by 19 to 28 in copper, TiN and AuAl₂, and in an earlier test by 38 in VN."}, "notes": ["The spectrum is that of independent particles, without local fields or spin–orbit coupling. The free electrons' damping isn't calculated, but taken as 0.1 eV. The transitions between bands are smeared by 0.1 eV, and their lifetimes, which would smooth peaks and dips, are left out.", "A reflectance is a flat surface's at normal incidence, and the colour is that of its mirror reflection in daylight. They and ε are means over polarisations. The film is free-standing and has that mean ε, and the sunlight is AM1.5G. The sphere is far smaller than the wavelength, and a value for a range is a mean over photon energy.", "The lowest plasmon is taken as the first energy at which ε₁ rises through zero with an ε₂ under 2, or under 5 if that zero is sharp. The strongest peak of energy loss can lie far higher. Over 8 eV ε₁ often grazes zero, so the plasmon can be many eV wide, and another zero could have counted. Its energy hasn't been tested against measurement."], "structure": {"cell": {"a": 4.537, "c": 10.355}, "sites": [["Sr", "2g", 0, 0.5, 0.2453], ["Ni", "1a", 0, 0, 0], ["Ni", "2g", 0, 0.5, 0.6234], ["Pd", "1b", 0.5, 0.5, 0], ["Sn", "1c", 0.5, 0.5, 0.5], ["Sn", "1d", 0, 0, 0.5], ["Sn", "2g", 0, 0.5, 0.8724]], "relaxed_in": "r²SCAN", "starting_structure": "a calculated one from the Alexandria database"}, "values": {"unscreened_plasma_energy_of_free_electrons_eV": 4.47, "least_unscreened_plasma_energy_over_polarisations_eV": 3.32, "polarisation_of_plasmon_and_onset": "across c", "lowest_plasmon_eV": 12.56, "interband_onset_eV": null, "reflectance_percent": {"450 nm": 43, "550 nm": 50, "633 nm": 59, "650 nm": 60}, "permittivity_at_633_nm": {"ε1": -6.3, "ε2": 10}, "interband_ε2": {"0.5 eV": 87, "0.75 eV": 52, "1 eV": 29, "1.25 eV": 20, "1.5 eV": 16, "2 eV": 9.5, "3 eV": 7.6, "5 eV": 6.0}, "plasmonic_quality_−ε1/ε2_at_633_nm": 0.63, "colour_CIELAB": {"L*": 77, "a*": 4, "b*": 9, "C*": 10}, "sunlight_absorbed_by_an_opaque_piece_percent": 37, "daylight_through_a_10_nm_film_percent": 43, "width_of_hyperbolic_range_eV": 0.0, "absorption_of_a_small_sphere_in_water_um2_per_um3": {"400 to 700 nm": 29, "700 to 1350 nm": 5.9}, "mean_interband_ε2_from_800_to_2500_nm": 38}, "ground_state": {"method": "r²SCAN", "program": "dft", "energy_above_hull_meV_per_atom": 26, "magnetic_order": "none"}, "notes_on_the_results": {"notes": ["The free electrons' plasma energy is 4.47 eV (4.9 across c and 3.3 along c). The plasmon is given for light polarised across c, where the crystal conducts best. That polarisation's ε₁ first rises through zero at 3.28 eV, but with an ε₂ of 7.3 that is too damped to count as a plasmon. The lowest zero that is sharp, or has little loss, is the plasmon at 12.56 eV.", "Up to 8 eV, the mean ε₂ of the transitions between bands has a local peak of 8.4 at 3.9 eV. For light polarised across c, the ε₂ of the transitions between bands is already over 1 at 0.3 eV, the lowest energy that is looked at, so no onset is given. A clear window, in which it stays under 1 just above the plasmon, is looked for only where the plasmon lies under 5 eV.", "At 633 nm, depending on the polarisation, it reflects 56% across c and 65% along c, a contrast of 8 points by the unrounded values.", "Between 0.5 and 5 eV, a small sphere of it in water absorbs with its most prominent peak at 3.17 eV, where its cross-section for each volume is 41 μm² per μm³ and ε is −0.15 + 4.8i for the polarisation that absorbs most. By 5 eV that cross-section has risen further, to 77. The sphere's plasmon needs ε₁ near −3.5 and a small ε₂.", "From 3.65 eV to 4.68 eV, ε₁ is negative for one polarisation and positive for another, and that is the widest of several such stretches. But to count as hyperbolic it has to be larger in size than ε₂ in both, and no such range is 0.05 eV wide. Within that stretch it comes nearest at 4.12 eV, where ε is −1.1 + 7.8i across c and 1.4 + 7.6i along c."]}, "run_times": {"this_property": ["r²SCAN single point with independent-particle optics (10 atoms, 294 k-points, 147-point k-mesh for the optics, 169 bands, k·p interpolation between the k-points): 2.0 min on 4 vCPUs (AMD EPYC)."]}}